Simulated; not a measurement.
{"formula": "BaZnO2", "space_group": "Pnma", "property": "electric field gradients and quadrupole couplings", "method": {"name": "r²SCAN", "program": "dft", "known_error": "In our tests on 74 crystals, 83 quadrupole couplings of various elements lay typically 10% from the measured ones, and within 25% four times in five, though small ones can be far off."}, "notes": ["The gradients are for atoms at rest. Vzz is the tensor's principal value of largest size. A coupling is the size of eQVzz/h, for the isotope's tabulated quadrupole moment Q (Stone, IAEA, INDC(NDS)-0833, 2021). A site's number counts its element's sites in the structure's order.", "The remaining notes are on the crystal's structure and ground state.", "The gap in r²SCAN is typically 20 to 30% too narrow, by our tests."], "caution": "Some of these results are doubtful; see the notes after them.", "values": {"sites": {"Ba": {"Vzz_1e21_V_per_m2": 3.87, "asymmetry": 0.9, "isotope": "137Ba", "quadrupole_coupling_size_MHz": 22.1, "highest_NQR_line_MHz": 12.4}, "Zn": {"Vzz_1e21_V_per_m2": -9.69, "asymmetry": 0.38, "Vzz_axis": "towards a neighbouring O", "isotope": "67Zn", "quadrupole_coupling_size_MHz": 28.6, "highest_NQR_line_MHz": 8.35}, "O1": {"Vzz_1e21_V_per_m2": -3.32, "asymmetry": 0.01, "isotope": "17O", "quadrupole_coupling_size_MHz": 2.06, "highest_NQR_line_MHz": 0.617}, "O2": {"Vzz_1e21_V_per_m2": 6.52, "asymmetry": 0.04, "isotope": "17O", "quadrupole_coupling_size_MHz": 4.04, "highest_NQR_line_MHz": 1.21}}}, "structure": {"cell": {"a": 6.021, "b": 3.486, "c": 12.434}, "sites": [["Ba", "4c", 0.0722, 0.25, 0.1576], ["Zn", "4c", 0.3946, 0.25, 0.9286], ["O", "4c", 0.2012, 0.25, 0.5129], ["O", "4c", 0.2497, 0.25, 0.7954]], "relaxed_in": "r²SCAN", "starting_structure": "a calculated one from the Alexandria database"}, "ground_state": {"method": "r²SCAN", "program": "dft", "energy_above_hull_meV_per_atom": 42, "magnetic_order": "none"}, "notes_on_the_results": {"notes": ["Where the asymmetry is near 1, Vzz's sign and axis say little.", "The remaining notes are on the crystal's structure and ground state.", "The crystal lies 42 meV per atom above another structure of this formula, a measured one (COD 1540010) in space group P3_121."]}, "run_times": {"this_property": ["r²SCAN single point with electric field gradients (16 atoms, 162 k-points): 32 s on 4 vCPUs (AMD EPYC)."]}}